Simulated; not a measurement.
{"formula": "LaFeWO6", "space_group": "Pc", "property": "effective masses", "method": {"name": "r²SCAN+U without spin–orbit coupling or phonons, as the bare bands' conductivity masses, averaged over each edge's carriers at 300 K", "program": "The DFT code and BoltzTraP2 26.3.1"}, "notes": ["A carrier's mass is the harmonic mean over directions.", "The distance to the next band is the least at one k-point, among the states within 0.1 eV of the edge.", "The masses are averaged over magnetic domains.", "Spin–orbit coupling on its heavy atoms can change the masses markedly.", "The moments are held in their order, which a real crystal may have lost at 300 K. Another order, even of nearly the same energy, can halve or double a heavy mass.", "These masses can depend strongly on the U, and with the same U two codes differed by a quarter in one of our tests. Real carriers in such a crystal may hop as small polarons, which are left out.", "The remaining notes are on the crystal's structure and ground state.", "In our tests on oxides, the gap in r²SCAN with a U missed measured ones by 0.5 eV on average, and was about as often too wide as too narrow.", "r²SCAN+U can choose the wrong magnetic order, or give one to a crystal that really has none."], "caution": "Some of these results are doubtful; see the notes after them.", "values": {"electron_mass_mₑ": 2.6, "electron_masses_by_direction_mₑ": {"at 12° from the normal to the ab plane": 2.1, "at 12° from a": 2.7, "along b": 3.4}, "electron_density_of_states_mass_mₑ": 4.7, "effective_density_of_conduction_states_at_300_K_per_cm3": 2.5e+20, "distance_to_the_next_conduction_band_of_its_spin_eV": 0.0, "hole_mass_mₑ": 4.9, "hole_masses_by_direction_mₑ": {"along a": 3.4, "along b": 4.7, "normal to the ab plane": 9.0}, "hole_density_of_states_mass_mₑ": 7.1, "effective_density_of_valence_states_at_300_K_per_cm3": 4.8e+20, "distance_to_the_next_valence_band_of_its_spin_eV": 0.0}, "structure": {"cell": {"a": 5.471, "b": 5.506, "c": 9.476, "beta": 125.25}, "sites": [["La", "2a", 0, 0.2226, 0], ["Fe", "2a", 0.2465, 0.2531, 0.7495], ["W", "2a", 0.7444, 0.2577, 0.25], ["O", "2a", 0.0251, 0.0243, 0.2733], ["O", "2a", 0.4365, 0.4691, 0.2135], ["O", "2a", 0.4831, 0.0071, 0.7191], ["O", "2a", 0.5638, 0.2574, 0.0038], ["O", "2a", 0.9342, 0.2438, 0.4911], ["O", "2a", 0.9882, 0.4756, 0.7796]], "relaxed_in": "r²SCAN+U (U = 2.5 eV on Fe and 3 eV on W)", "starting_structure": "a calculated one from the Alexandria database"}, "ground_state": {"method": "r²SCAN+U", "program": "dft", "energy_above_hull_meV_per_atom": 116, "magnetic_order": "antiferromagnetic"}, "notes_on_the_results": {"notes": ["The magnetic cell is twice as large as the crystal's primitive cell. That folds the bands, so the next band can be the same one, brought from another wavevector."], "on_the_method": {"known_error": "We have no test on magnets or on bands as narrow as its holes', whose masses depend strongly on the functional and the U, and whose real carriers often hop as small polarons."}}, "run_times": {"this_property": ["r²SCAN+U single point with band energies, 8 runs (36 atoms, 96 k-points, spin-polarised): from 62 s (bands at 1 k-point) to 7.6 min (bands at 274 k-points) on 16 vCPUs, summing to 34 min.", "BoltzTraP2, band interpolation and Boltzmann transport (36 atoms, 34 bands, 599 irreducible k-points): 13 s on 4 vCPUs (AMD EPYC).", "Together these used 9.0 vCPU-hours."]}}